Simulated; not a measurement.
{"fragment": "SiCl2I2", "formula": "SiCl2I2", "face": "hexagonal MoSi₂(10-11)", "about": "Part of a network of reactions for the thermal atomic layer deposition of MoSi2 on itself. The slab was cut from the crystal at rev-vdW-DF2's lattice (a = 4.612, c = 6.600 Å), and is 6.8 Å thick, with its lowest 45% of atoms held and Si outermost. In rev-vdW-DF2 it had the lowest surface energy, by only 0.7%, of 24 endings of 6 low-index faces that aren't polar, each in its smallest cell, at chemical potentials midway between those of the film's equilibria with its two neighbouring solids. In rev-vdW-DF2's tests of this slab with Cl, CO and an adatom, a finer k-mesh than the energies' moved an energy of adsorption by up to 0.02 eV (1.5%), a wider cell (where the site was the same) by 0.02 eV (1.3%), and more held layers by 0.03 eV (2.0%), where the percentages are of those energies' mean size. The solid MoSi2 of a cycle's reactions is the usual form, against which this one's static energy is +0.028 eV an atom in rev-vdW-DF2. The film is taken to be this form of the crystal, though it may grow in another, or be amorphous.", "method": "Plane-wave PAW DFT. rev-vdW-DF2 made the structures and vibrations, from starts that learned potentials proposed, and r²SCAN+rVV10, optB88-vdW and RPBE are single points on those structures. optB88-vdW is close kin to rev-vdW-DF2, so their agreement shows little, and RPBE has no dispersion, so it binds large fragments too weakly. A star marks what is adsorbed. Each fragment is alone in its cell on a clean face, where a film that grows is crowded and rough. Energies are electronic, with no zero-point energy unless they say so. The slab is Mo18Si42, with its lowest 27 atoms held, in a cell of 1.07 nm² by 25 Å, with a dipole correction. Its k-mesh is 2×2 shifted for structures and 3×3 for energies, which are extrapolated from a Gaussian smearing of 0.2 eV. Each energy had a search for lower electronic states. rev-vdW-DF2's also tested for a magnet, and the other methods have spin only where it found one. Free molecules and solids were relaxed in rev-vdW-DF2 too, in cells and meshes of their own, and each method has one cutoff for them and the slab. Atoms count as bonded within 1.22 times the sum of their covalent radii plus 0.1 Å, and hollows of different stacking aren't told apart. Wavenumbers are with the slab held still, so by the reduced mass the stretch of a bond to one of its atoms is too low, by up to about half where that atom is much the lighter.", "search": "The learned potential PET-MAD relaxed 112 starts, which were made by bringing the free molecule down onto the face, so a form that lies behind a barrier isn't among them. It then tried 96 changes to the lowest. Another learned potential relaxed 144 more starts. DFT relaxed 5 of the proposed structures.", "known_errors": ["Against 9 binding energies of H, O and small molecules on Ru, Rh and Ir, derived from measurements, the mean absolute error was 0.33 eV (29% of the mean size) in rev-vdW-DF2, 0.49 (43%) in r²SCAN+rVV10, 0.33 (29%) in optB88-vdW and 0.29 (25%) in RPBE. In rev-vdW-DF2, all of them were too strong. RPBE's error is mostly that of NH₃ and two alkanes, which it binds too weakly or not at all. In rev-vdW-DF2, 7 differences between them of over 0.2 eV (0.61 on average) were 25% off, and 100% had the right sign. So rev-vdW-DF2 missed our pass mark (0.2 eV and 25%, with differences under 50% off and 85% right in sign). Trends between faces are barely tested. No measured case had a halogen, a precursor or a large ligand, or was on Mo or a compound.", "A random 75 early fragments were searched again, about three times as hard and from another seed. In rev-vdW-DF2 that found a state over 0.1 eV lower (3% of a mean formation energy) in 6 of them, by at most 0.8 eV. The larger ones among them had had about 50 to 65 starts on PET-MAD, where later ones have 112."], "adsorption_energy_eV": {"reaction": "SiCl2I2(g) → SiCl2I2*", "rev-vdW-DF2": -0.65, "r²SCAN+rVV10": -0.65, "optB88-vdW": -0.77, "RPBE": 0.29, "range": "1.06 eV, 180% of their mean size (0.12 eV without RPBE)", "signs": "differ, but only by RPBE's"}, "formation_energy_eV": {"reaction": "2 HCl(g) + SiH4(g) + 2 HI(g) → SiCl2I2* + 4 H2(g)", "rev-vdW-DF2": -3.51, "r²SCAN+rVV10": -3.64, "optB88-vdW": -3.72, "RPBE": -2.21, "range": "1.51 eV, 46% of their mean size (0.21 eV without RPBE)", "signs": "agree"}, "desorption": {"about": "Whole, by detailed balance with an ideal gas, assuming that every collision sticks with no barrier, on 15 sites a nm². It may react sooner. The adsorbate's atoms vibrate harmonically on a rigid slab, with imaginary modes and those under 50 cm⁻¹ raised to that, which understates the entropy of what is loosely bound.", "°C": [200, 300, 400], "rev-vdW-DF2_zero_point_change_on_adsorbing_eV": 0.02, "free_energy_of_adsorption_at_10_Pa_eV": {"rev-vdW-DF2": [0.7, 0.96, 1.23], "r²SCAN+rVV10": [0.69, 0.96, 1.22], "optB88-vdW": [0.58, 0.84, 1.11]}, "log10_rate_constant_per_s": {"rev-vdW-DF2": [11.1, 12.1, 12.7], "r²SCAN+rVV10": [11.0, 12.0, 12.7], "optB88-vdW": [9.8, 11.0, 11.8], "range": [1.3, 1.1, 0.9]}, "unbound_at_this_structure_or_too_weakly_bound_for_a_rate_in": ["RPBE"]}, "in_rev-vdW-DF2": {"bonded": "no bond to the slab", "bonds_to_the_slab_Å": "none, and the nearest contact is 3.51 Å", "own_bonds_Å": {"Cl1–Si2": 2.05, "Si2–Cl3": 2.05, "Si2–I4": 2.46, "Si2–I5": 2.45}, "bader_charge_e": 0.01, "bader_charges_e": {"Cl1": -0.71, "Si2": 2.28, "Cl3": -0.72, "I4": -0.41, "I5": -0.42}, "work_function_eV": {"clean": 5.07, "with_it": 4.91}, "largest_move_of_a_slab_atom_Å": 0.01, "wavenumbers_cm-1": "11 13 17 25 27 30 74 99 136 141 147 255 391 515 567", "poses_and_their_eV_above_it_on_the_structures_mesh": [["no bond to the slab", 0.0], ["no bond to the slab", 0.04], ["no bond to the slab", 0.05]], "structure_Å": "Cl1 0.00 0.00 5.76; Si2 -0.20 0.11 3.73; Cl3 -1.69 1.44 3.29; I4 1.91 0.92 2.76; I5 -0.76 -2.09 2.83"}, "run_times": ["a search for a fragment's poses with the learned potential PET-MAD (65 atoms): 532 s on 16 vCPUs (Intel Xeon).", "relaxations with a learned potential, and not DFT (65 atoms): 29 s on one shared H100.", "rev-vdW-DF2 relaxation of a slab, 6 runs (60 to 65 atoms): 35 to 689 s each on 16 vCPUs (AMD EPYC, Intel Xeon).", "rev-vdW-DF2 single point on a slab, with a search for lower electronic states, 3 runs (60 to 65 atoms): 21 to 290 s each on 16 vCPUs (AMD EPYC, Intel Xeon).", "r²SCAN+rVV10 single point on a slab, with a search for lower electronic states, 2 runs (60 to 65 atoms): 94 to 124 s each on 16 vCPUs (Intel Xeon).", "optB88-vdW single point on a slab, with a search for lower electronic states, 2 runs (60 to 65 atoms): 38 to 50 s each on 16 vCPUs (Intel Xeon).", "RPBE single point on a slab, with a search for lower electronic states, 2 runs (60 to 65 atoms): 21 to 33 s each on 16 vCPUs (AMD EPYC, Intel Xeon).", "rev-vdW-DF2 force constants of an adsorbate by finite differences in the DFT code (65 atoms): 607 s on 16 vCPUs (Intel Xeon)."]}